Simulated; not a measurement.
{"formula": "InTa3O9", "space_group": "P2_1/m", "property": "dielectric response", "method": {"name": "r²SCAN perturbation theory, at 0 K", "program": "dft", "known_error": "In our tests against measurements, in r²SCAN, electronic permittivities over 5, in transition metals' compounds, were typically 16% too high (12 crystals)."}, "notes": ["The indices and the reflectance, at normal incidence, hold well below the gap and above the vibrations, and the polarisability is by Clausius and Mossotti's relation. A single permittivity is a mean over directions, and the single index and the reflectance follow from the mean electronic permittivity. The principal indices are listed lowest first, and the birefringence is their spread.", "Tensors have x along a and y in the plane of a and b, and a Born tensor is that of the atom at its site's listed position, with a row for each direction of the field. An element's sites are numbered in the structure's order.", "The listed frequencies are harmonic, at Γ and transverse, with each degenerate set given once, and a negative one is imaginary. Stability away from Γ wasn't calculated.", "The values leave out spin–orbit coupling.", "The remaining notes are on the crystal's structure and ground state.", "In a wide-gap oxide of Ti, V, Nb, Ta, Mo or W, the gap in r²SCAN is typically 0 to 15% below the measured edge of absorption, by our tests."], "caution": "The crystal's structure or ground state is in some doubt; see the notes after the results.", "structure": {"cell": {"a": 5.126, "b": 7.393, "c": 8.279, "beta": 91.99}, "sites": [["In", "2e", 0.0268, 0.25, 0.4411], ["Ta", "2a", 0, 0, 0], ["Ta", "4f", 0.474, 0.0078, 0.6964], ["O", "2e", 0.1083, 0.25, 0.9766], ["O", "2e", 0.3244, 0.25, 0.6502], ["O", "2e", 0.3955, 0.25, 0.3177], ["O", "4f", 0.15, 0.5691, 0.7854], ["O", "4f", 0.2552, 0.5527, 0.4718], ["O", "4f", 0.3287, 0.5601, 0.1204]], "relaxed_in": "r²SCAN", "starting_structure": "a calculated one from the Materials Project"}, "values": {"static_permittivity": null, "electronic_permittivity": 5.1, "ionic_permittivity": null, "refractive_index": 2.26, "principal_refractive_indices": [2.222, 2.253, 2.298], "birefringence": 0.077, "reflectance_below_the_gap": 0.149, "electronic_polarisability_Å3_per_formula_unit": 21.6, "static_permittivity_tensor": null, "electronic_permittivity_tensor": [[5.05, 0, 0.05], [0, 5.28, 0], [0.05, 0, 4.96]], "born_charges_e": [{"site": "In", "mean": 3.93, "tensor": [[4.46, 0, 0.44], [0, 3.87, 0], [0.18, 0, 3.46]]}, {"site": "Ta1", "mean": 8.21, "tensor": [[7.38, -1.55, -0.96], [1.62, 9.1, -0.39], [1.59, -0.08, 8.15]]}, {"site": "Ta2", "mean": 6.63, "tensor": [[6.41, 0.23, 0.42], [-0.91, 6.83, -0.43], [-0.58, -0.1, 6.64]]}, {"site": "O1", "mean": -3.25, "tensor": [[-1.46, 0, 0.24], [0, -6.89, 0], [-0.1, 0, -1.41]]}, {"site": "O2", "mean": -2.79, "tensor": [[-1.83, 0, -0.42], [0, -4.87, 0], [-0.52, 0, -1.68]]}, {"site": "O3", "mean": -2.71, "tensor": [[-1.91, 0, 0.17], [0, -4.86, 0], [0.45, 0, -1.37]]}, {"site": "O4", "mean": -2.88, "tensor": [[-3.54, 0.24, 1.75], [0.51, -1.71, 0.25], [1.56, 0.28, -3.39]]}, {"site": "O5", "mean": -2.68, "tensor": [[-2.78, 0.27, 0.34], [0.37, -2.04, -0.27], [0.66, -0.17, -3.2]]}, {"site": "O6", "mean": -2.76, "tensor": [[-3.41, -0.13, -2.25], [0, -1.26, 0.1], [-2.45, 0.07, -3.62]]}], "infrared_active_frequencies_cm-1": [-32, 58, 80, 97, 100, 112, 136, 148, 154, 163, 182, 185, 198, 209, 224, 251, 272, 288, 301, 305, 336, 355, 356, 366, 374, 399, 425, 453, 456, 457, 475, 497, 575, 575, 603, 646, 673, 829, 853], "permittivity_that_each_adds": null, "other_optical_frequencies_cm-1": [66, 79, 113, 134, 142, 173, 186, 201, 210, 231, 252, 268, 284, 285, 313, 324, 337, 347, 388, 389, 414, 419, 433, 443, 461, 480, 520, 535, 607, 632, 658, 677, 701, 846, 946, 962], "highest_polar_longitudinal_frequency_cm-1": 945}, "ground_state": {"method": "r²SCAN", "program": "dft", "energy_above_hull_meV_per_atom": 55, "magnetic_order": "none"}, "notes_on_the_results": {"notes": ["The static permittivity is too unsure to count as a result. A vibration at Γ is imaginary, at 32i cm⁻¹, so in r²SCAN the crystal would distort, unless zero-point motion or heat holds it. The ions' response holds only at a minimum. Moving the atoms along the vibration at 32i cm⁻¹ would lower the space group to P2_1. From the electrons and the real vibrations alone, the static permittivity would be 99.6 along b, and from 30.3 to 41.8 in the plane of a and c, with a mean of 57.2.", "The lowest optical vibration's kinetic energy is 93% Ta, and the highest one's 99% O.", "By site, the lowest vibration's kinetic energy is 79% Ta1 and 15% Ta2.", "The structure's symmetry forbids piezoelectricity.", "The remaining notes are on the crystal's structure and ground state.", "Learned potentials relaxed some other structures of this formula and put them higher, and DFT didn't calculate them, so one may still be lower."]}, "run_times": {"this_property": ["r²SCAN DFPT Γ-point phonons, permittivity and Born charges with their ground state (26 atoms, 36 k-points, further k-points of its own for the field's response): 1.8 min on 16 vCPUs (AMD EPYC).", "r²SCAN DFPT Γ-point phonons with their ground state (26 atoms, 112 k-points): 2.9 min on 16 vCPUs (AMD EPYC).", "Together these used 75 vCPU-minutes."]}}